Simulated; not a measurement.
{"formula": "Hf2ZrCo", "space_group": "Pnma", "property": "relaxed structure and formation energy", "method": {"name": "r²SCAN", "program": "dft", "known_error": "On alloys and other crystals with few anions or none in our tests, it missed measured formation enthalpies by 0.05 eV per atom and volumes by 1.5% on average. Its competing phases and elements may have used any of our builds. Put on one zero, their energies agreed within 0.13 meV per atom in nine of ten, but about one magnetic run in fifty ended in another state."}, "notes": ["A learned potential took the relaxation's first steps, and DFT finished it. No distortion of lower symmetry was looked for, except any that an order of spins or orbitals brings, so the crystal may be unstable against one.", "The values with spin–orbit coupling rest on a further run, with no atom moved. All the others leave it out.", "The hull is built from a list of measured and predicted phases of these elements, in the same method. Most of those were relaxed by a learned potential and then loosely by DFT, which in a few left the potential's cell as it was.", "In our tests the cohesive energies of 22 transition metals missed by 0.4 eV per atom on average, and a compound carries its elements' errors in proportion.", "The states at the Fermi level are averaged over about 0.1 eV.", "The formation energy is relative to hcp Hf, ω-Zr (lower in r²SCAN than its usual form) and ferromagnetic fcc Co (lower in r²SCAN than its usual form).", "r²SCAN puts the magnetic metals Cr, Fe and Co too low in energy beside many of their compounds, so one that has been made can seem unstable, most of all where that element is among its competing phases. In our tests, the formation energies of CoSb, Co₂P, Zr₂Co, HfCo₂, FeGe, FeSi and Cr₃Si lay about 0.1 to 0.2 eV per atom above measured ones, but those of Pt's alloys with Cr or Fe (CrPt₃, FePt, FePt₃ and Fe₃Pt) lay about as far below."], "structure": {"cell": {"a": 6.128, "b": 8.957, "c": 5.716}, "sites": [["Hf", "8d", 0.183, 0.0624, 0.1673], ["Zr", "4c", 0.0326, 0.25, 0.6529], ["Co", "4c", 0.3853, 0.25, 0.4227]], "relaxed_in": "r²SCAN", "before_relaxation": {"source": "a calculated one from the Alexandria database", "space_group": "Pnma", "cell": {"a": 6.127, "b": 8.949, "c": 5.752}, "sites": [["Hf", "8d", 0.1888, 0.061, 0.1608], ["Zr", "4c", 0.0301, 0.25, 0.6539], ["Co", "4c", 0.3868, 0.25, 0.4158]]}}, "values": {"formation_energy_eV_per_atom": -0.14, "energy_above_hull_meV_per_atom": 78, "cohesive_energy_eV_per_atom": 5.93, "band_gap_eV": 0.0, "states_at_fermi_level_per_eV_per_atom": 1.24, "unenhanced_sommerfeld_coefficient_mJ_per_K2_per_mol_of_atoms": 2.92, "density_g_per_cm3": 10.74, "volume_Å3_per_atom": 19.61, "magnetic_order": "none", "formation_energy_with_spin_orbit_eV_per_atom": -0.147, "band_gap_with_spin_orbit_eV": 0.0, "states_at_fermi_level_with_spin_orbit_per_eV_per_atom": 1.2, "dimensions_of_bonding": 3, "is_polar": false, "nearest_neighbours_Å": {"Hf–Co": 2.53, "Zr–Co": 2.53}, "neighbours": {"Hf": "3 Co (1 at 2.53, 1 at 2.55 and 1 at 3.16 Å, the nearest two 92° apart), 6 Hf at 3.15 to 3.36 Å and 5 Zr at 3.26 to 3.51 Å", "Zr": "2 Co at 2.53 and 2.59 Å (142° apart), 2 Zr at 3.26 Å and 10 Hf at 3.26 to 3.51 Å [1 more Co at 3.41 Å]", "Co": "2 Zr at 2.53 and 2.59 Å and 6 Hf (2 at 2.53, 2 at 2.55 and 2 at 3.16 Å)"}, "shortest_distances_of_other_pairs_Å": {"Co–Co": 3.64}, "lowest_mixture_of_other_formulas": [{"formula": "HfCo", "space_group": "Pm-3m", "share_of_atoms": 0.5, "formation_energy_eV_per_atom": -0.412, "structure_is_from": "the Materials Project"}, {"formula": "HfZr2", "space_group": "P6/mmm", "share_of_atoms": 0.375, "formation_energy_eV_per_atom": -0.03, "structure_is_from": "OQMD"}, {"formula": "Hf", "share_of_atoms": 0.125}], "energy_above_that_mixture_meV_per_atom": 78}, "notes_on_the_results": {"notes": ["Another structure of this formula, one from Alexandria in space group Cmcm, lies 7 meV per atom below the crystal. That structure has a formation energy of −0.147 eV per atom and 19.4 Å³ per atom, and is listed with 8 atoms in its primitive cell. On its own mesh of k-points, that structure's gap is zero in r²SCAN.", "No lower state came from starting with parallel or opposed spins."]}, "run_times": {"relaxation_and_ground_state": ["The learned potential PET-OMat, first guess at the structure, which DFT may not use (16 atoms): 6 s on 4 vCPUs (AMD EPYC).", "r²SCAN single point, 4 runs (16 atoms): from 27 s (36 k-points, spin-polarised) to 38 s (180 k-points, light settings) on 4 vCPUs (Intel Xeon), summing to 2.3 min.", "r²SCAN single point, 9 runs: from 18 s (16 atoms, 294 k-points) to 6.4 min (32 atoms, 90 k-points, spin-polarised, light settings) on 16 vCPUs, summing to 12 min.", "r²SCAN relaxation (16 atoms, 120 k-points, 5 steps): 19 s on 16 vCPUs (Intel Xeon).", "r²SCAN single point with band energies (16 atoms, 150 k-points, bands at 143 k-points): 46 s on 16 vCPUs (Intel Xeon).", "r²SCAN single point with density of states (16 atoms, 64 k-points, 512-point k-mesh for the density of states): 15 s on 16 vCPUs (Intel Xeon).", "r²SCAN+SOC single point with density of states (16 atoms, 64 k-points, 512-point k-mesh for the density of states): 93 s on 16 vCPUs (Intel Xeon).", "Together these used 4.1 vCPU-hours."]}}